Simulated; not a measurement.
{"subject": "Diffusion of one Mg adatom on monolayer 1T-ZrS₂", "series": ["Adatoms on monolayer 1T-ZrS₂, in which the adatom changes", "Mg adatoms on free-standing monolayers, in which the monolayer changes"], "substrate": "The cell has Zr₁₆S₃₂ and one adatom, in 14.71 × 14.71 Å at 60°, and is 18.4 Å high. The sheet is free-standing, with no atom held, and its unstrained r²SCAN+rVV10 lattice constant is 3.678 Å. The clean slab was relaxed in each semilocal method, also from one random shake, which found nothing lower by over 0.02 eV.", "method": {"r²SCAN+rVV10": "Plane-wave PAW in the DFT code, with a cutoff of 450 eV (the middle of a smooth one), 2 × 2 k-points centred on Γ, Gaussian smearing of 0.01 eV extrapolated to zero, and a dipole correction. Spin is collinear, with a free moment. Each site and saddle is converged to 0.03 eV/Å on DFT's own forces, and each saddle's DFT curvature along its path is negative or nearly zero, unless a doubt says otherwise. Forces had an SCF tolerance of 1e-6 eV an atom, which is looser than the default. Each energy had the default, and the program's search for lower electronic states.", "rev-vdW-DF2": "Converged in the same way at its own lattice constant (-0.4%), with a cutoff of 420 eV. Its points began at r²SCAN+rVV10's, and it had no search of its own for other sites or paths.", "PBEsol": "Converged in the same way at its own lattice constant (-1.2%), with a cutoff of 420 eV. Its points began at r²SCAN+rVV10's, and it had no search of its own for other sites or paths.", "HSE06+D3(BJ)": "Single points on r²SCAN+rVV10's structures, at 420 eV, with the search for lower electronic states. D3 has its published weights, under which its coefficients can jump along a path, so the barriers are HSE06's without it. Only each route's highest saddle was repeated.", "search": "The learned potential PET-MAD-S v1.6.0, corrected to this case's 12 r²SCAN+rVV10 points, proposed the structures. From 8 unlike places it found 2 sites and traced 2 paths between sites. Exchange with the surface's atoms isn't covered. Every energy here is DFT's, but which sites a saddle joins, and the stability of each point in other directions, rest on that corrected potential.", "left_out": "The energies have no zero-point or thermal part, and no spin–orbit coupling. The cell is neutral, and the surface has no defects but those named."}, "known_errors": ["Against 87 measured barriers on flat faces, mostly of metals, r²SCAN+rVV10's median error is 26% (0.08 eV), more often too high than too low, which misses our mark of 20%. Between cases that share an adatom or a substrate and differ by over 0.1 eV, it has the right order in 169 of 186 pairs, with a mean error of 47% of the mean difference. The measurements have errors too, and those of different laboratories sometimes differ severalfold. Only 9 of them aren't on metals (Ge(001), Si(001), TiO2(110), graphene), and there the median error is 31% (0.09 eV), or 26% in PBEsol.", "Against 26 measured adsorption energies of metal atoms, nearly all on metals, r²SCAN+rVV10's median error is 26% (0.53 eV; always guessing the measured median gives 15%), and it binds too strongly in 21. That misses our mark of 10%.", "A harder search from other starts, begun on another potential, was made for 10 random cases of this sort. It changed 1 of 8 barriers by over 0.03 eV (+0.03 eV), and 1 more had a value in only one of the searches. Rearranged structures are only met by chance, and it met one over 0.1 eV below the usual search's lowest in none of those cases. In one its lowest site was 0.4 eV (15%) higher.", "In 5 random cases on sheets, a wider cell changed barriers by a mean of 0.01 eV (2% of their mean size) and at most 0.02 eV, and adsorption energies by a mean of 0.03 eV (1% of their mean size) and at most 0.08 eV. In 1 case the larger cell gave no barrier."], "meanings": "An adsorption energy is from the clean slab and the free atom, and is negative where the atom binds. A barrier for hopping is the highest saddle on the lowest route that was found from the adatom's lowest site to a copy of it, less that site's energy. A structure counts as rearranged, and not as a site, if an atom of the slab has left its place, or if the adatom lies over 2 Å below where it would touch the slab from above (by covalent radii).", "doubts": ["Some of these results are doubtful; see the notes after them."], "energies_eV": {"barrier for hopping, in the easiest direction": {"r²SCAN+rVV10": 0.711, "rev-vdW-DF2": 0.579, "PBEsol": 0.652, "HSE06": 0.698}, "adsorption energy": {"r²SCAN+rVV10": -2.043, "rev-vdW-DF2": -1.801, "PBEsol": -2.187, "HSE06+D3(BJ)": -1.764}}, "agreement_between_methods": ["The barrier for hopping spans 0.132 eV among these 4 methods, or 20% of their mean size.", "The adsorption energy spans 0.423 eV among these 4 methods, or 22% of their mean size.", "They agree on the sign of each energy that more than one of them gives."], "rates_per_second": {"about": "At 25, 100, 250 and 400 °C, for crossing one copy of that saddle from the site that its barrier counts from, by transition-state theory with no tunnelling or recrossing. Every method takes r²SCAN+rVV10's prefactors, which treat the adatom alone, on a held slab, as a quantum harmonic oscillator. The prefactors haven't been checked against measurements, and an error of 0.1 eV in a barrier changes a rate 49-fold at 25 °C and 5.6-fold at 400 °C.", "hopping, in the easiest direction": {"prefactor": "6.4e12, 6.4e12, 6.3e12, 6.3e12 (from vibrations of 7.5, 8.7 and 8.8 THz at the site, and 8.4 and 10.8 THz across the saddle)", "r²SCAN+rVV10": "6.2e0, 1.6e3, 9.0e5, 3.0e7", "rev-vdW-DF2": "1.1e3, 9.7e4, 1.7e7, 2.9e8", "PBEsol": "6.1e1, 1.0e4, 3.3e6, 8.3e7", "HSE06": "1.0e1, 2.4e3, 1.2e6, 3.8e7", "fastest_over_slowest": "1.7e2, 61, 19, 9.7"}}, "routes_in_r²SCAN+rVV10": {"barrier for hopping, in the easiest direction": "Routes of this height span the whole plane. On the corrected potential one of them has 2 moves, of 2.1 and 2.1 Å, and advances by (3.7, 0.0) Å."}, "sites_and_saddles_in_r²SCAN+rVV10": {"lowest site": {"place": "the site above a chalcogen of the lower plane", "nearest_neighbours_A": "3 S at 2.35, 3 Zr at 3.44", "height_over_the_clean_slab's_outermost_atom_A": 1.05, "most_displaced_atom_of_the_slab": "Zr, by 0.18 Å", "adatom's_Bader_charge_e": 1.68, "adatom's_Hirshfeld_moment_muB": 0.01, "cell's_moment_muB": 0.5, "atoms_around_the_adatom_A": "Mg 0.00 0.00 0.00; S 1.83 -1.05 -1.03; S -1.83 -1.05 -1.03; S 0.00 2.11 -1.03; Zr 0.00 -2.20 -2.65; Zr 1.90 1.10 -2.65; Zr -1.90 1.10 -2.65; S 0.00 0.00 -3.99"}, "saddle of the hop": {"energy_over_the_lowest_site_eV": 0.711, "place": "1.0 Å from the site above Zr", "nearest_neighbours_A": "2 S at 2.29, 1 S at 3.19, 1 Zr at 3.20", "height_over_the_clean_slab's_outermost_atom_A": 1.21, "most_displaced_atom_of_the_slab": "Zr, by 0.37 Å", "adatom's_Bader_charge_e": 1.66, "adatom's_Hirshfeld_moment_muB": 0.02, "cell's_moment_muB": 0.5, "adatom's_rough_share_of_the_motion_along_the_path": 0.91, "atoms_around_the_adatom_A": "Mg 0.00 0.00 0.00; S -1.88 0.04 -1.30; S 1.88 0.04 -1.30; S 0.00 -2.95 -1.23; Zr 0.00 -1.07 -3.02; S 0.00 3.10 -1.19; Zr 1.87 2.24 -2.78; Zr -1.87 2.24 -2.78"}, "other site 1": {"energy_over_the_lowest_site_eV": 0.224, "place": "the site above Zr", "nearest_neighbours_A": "3 S at 2.38, 1 Zr at 3.04", "height_over_the_clean_slab's_outermost_atom_A": 1.16, "most_displaced_atom_of_the_slab": "Zr, by 0.44 Å", "adatom's_Bader_charge_e": 1.67, "adatom's_Hirshfeld_moment_muB": 0.0, "cell's_moment_muB": 0.5, "atoms_around_the_adatom_A": "Mg 0.00 0.00 0.00; S 0.00 -2.04 -1.21; S -1.77 1.02 -1.21; S 1.77 1.02 -1.21; Zr 0.00 0.00 -3.04; S -3.64 -2.10 -1.13; S 3.64 -2.10 -1.13; S 0.00 4.21 -1.13"}}, "clean_surface": {"band_edges_on_a_Γ_centred_3x3_mesh_from_the_vacuum_eV": {"r²SCAN+rVV10": [-6.8, -5.26], "HSE06+D3(BJ)": [-7.11, -5.08]}, "the_same_at_the_k_points_of_the_adatom's_runs,_which_can_miss_the_edges": {"r²SCAN+rVV10": [-6.8, -5.27], "HSE06+D3(BJ)": [-7.11, -5.08]}}, "free_atom": {"moment_muB": {"r²SCAN+rVV10": 0.0, "rev-vdW-DF2": 0.0, "PBEsol": 0.0, "HSE06+D3(BJ)": 0.0}}, "notes_on_the_results": {"doubts": ["In r²SCAN+rVV10 the lowest site, saddle of the hop and other site 1 have partly filled or nearly touching levels, so the energy and moment there may depend on the cell and the k-mesh, and no polaron was sought.", "For the lowest site and saddle of the hop, the program warned in HSE06+D3(BJ) of excitonic instability.", "For the lowest site and saddle of the hop, the program warned in HSE06+D3(BJ) that it couldn't confirm the electronic state as the lowest.", "For the lowest site and saddle of the hop, the program warned in HSE06+D3(BJ) that the state's uneven filling of the k-points may be an artefact of exact exchange.", "In HSE06+D3(BJ) the lowest site and saddle of the hop have partly filled or nearly touching levels, so the energy and moment there may depend on the cell and the k-mesh, and no polaron was sought."]}, "run_times": ["r²SCAN+rVV10 scan of a sheet's lattice constant in the DFT code (3 atoms): 15 s on 8 vCPUs (AMD EPYC).", "r²SCAN+rVV10 relaxation of a clean slab (48 atoms): 91 s on 16 vCPUs (AMD EPYC).", "search for sites and paths on the learned potential PET-MAD-S v1.6.0 (49 atoms): 58 s on 8 vCPUs (AMD EPYC).", "r²SCAN+rVV10 single points that steer the search in the DFT code, 3 runs (49 atoms): 14 to 18 s each on one H100.", "search for sites and paths on the learned potential PET-MAD-S v1.6.0, corrected to the DFT points so far, 2 runs (49 atoms): 80 to 97 s each on 8 vCPUs (Intel Xeon).", "r²SCAN+rVV10 points that settle a minimum, and its search for lower states, in the DFT code, 2 runs (49 atoms): 28 to 34 s each on one H100.", "r²SCAN+rVV10 points that settle a saddle, and its search for lower states, in the DFT code (49 atoms): 40 s on one H100.", "r²SCAN+rVV10 single point of a clean slab, with the search for lower states, in the DFT code (48 atoms): 91 s on 16 vCPUs (AMD EPYC).", "r²SCAN+rVV10 states of a free atom in the DFT code (1 atoms): 36 s on 8 vCPUs (AMD EPYC).", "r²SCAN+rVV10 single point of a clean slab, for its band edges, in the DFT code (48 atoms): 8 s on one H200.", "r²SCAN+rVV10 single points for the adatom's vibrations in the DFT code, 2 runs (49 atoms): 22 to 31 s each on one H100.", "rev-vdW-DF2 scan of a sheet's lattice constant in the DFT code (3 atoms): 20 s on 8 vCPUs (AMD EPYC).", "rev-vdW-DF2 relaxation of a clean slab, 2 runs (48 atoms): 13 to 60 s each on 16 vCPUs (AMD EPYC).", "rev-vdW-DF2 single point of a clean slab, with the search for lower states, in the DFT code (48 atoms): 45 s on 16 vCPUs (AMD EPYC).", "rev-vdW-DF2 states of a free atom in the DFT code (1 atoms): 15 s on 8 vCPUs (AMD EPYC).", "rev-vdW-DF2 points that settle a minimum, and its search for lower states, in the DFT code, 2 runs (49 atoms): 26 to 29 s each on one H100.", "rev-vdW-DF2 points that settle a saddle, and its search for lower states, in the DFT code (49 atoms): 42 s on one H100.", "PBEsol scan of a sheet's lattice constant in the DFT code (3 atoms): 11 s on 8 vCPUs (AMD EPYC).", "PBEsol relaxation of a clean slab, 2 runs (48 atoms): 12 to 39 s each on 16 vCPUs (AMD EPYC).", "PBEsol single point of a clean slab, with the search for lower states, in the DFT code (48 atoms): 30 s on 16 vCPUs (AMD EPYC).", "PBEsol states of a free atom in the DFT code (1 atoms): 6 s on 8 vCPUs (AMD EPYC).", "PBEsol points that settle a minimum, and its search for lower states, in the DFT code, 2 runs (49 atoms): 39 to 54 s each on one H100.", "PBEsol points that settle a saddle, and its search for lower states, in the DFT code (49 atoms): 39 s on one H100.", "HSE06+D3(BJ) single point of a clean slab, with the search for lower states, in the DFT code (48 atoms): 27 s on one H200.", "HSE06+D3(BJ) states of a free atom in the DFT code (1 atoms): 37 s on 8 vCPUs (AMD EPYC 9755).", "HSE06+D3(BJ) single point of a clean slab, for its band edges, in the DFT code (48 atoms): 14 s on one H200.", "HSE06+D3(BJ) single points, with the search for lower states, in the DFT code (49 atoms): 154 s on one H100."]}